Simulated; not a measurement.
{"formula": "GaAsO4", "space_group": "P3_121", "property": "relaxed structure and ground state", "method": {"name": "vdW-DF2", "program": "VASP 6.6.1", "in_general": "The crystal is relaxed with density functional theory in VASP, a plane-wave PAW code, using vdW-DF2, a nonlocal van der Waals functional, with spin. DFT starts from a learned potential's guess (PET-MAD or PET-OMat) where that lies near the starting structure, and from the starting structure too where the guess goes far. A few collinear magnetic orders are tried wherever a moment survives, and the relaxation keeps the starting symmetry unless such an order lowers it. All this is at 0 K, for perfectly ordered crystals, without zero-point energy, spin–orbit coupling or a Hubbard U. VASP gives the energies, forces and stresses, and our own optimiser moves the atoms and the cell, with the stress corrected for the finite cutoff."}, "values": {"volume_Å3_per_atom": 14.75, "density_g_per_cm3": 3.92, "formation_energy_eV_per_atom": -1.496, "band_gap_eV": 2.63, "least_direct_gap_eV": 2.69, "magnetic_order": "none"}, "structure": {"cell": {"a": 5.108, "c": 11.751}, "sites": [["Ga", "3a", 0.4498, 0, "1/3"], ["As", "3b", 0.4485, 0, "5/6"], ["O", "6c", 0.0742, 0.6805, 0.285], ["O", "6c", 0.096, 0.7016, 0.7961]], "relaxed_in": "vdW-DF2", "starting_structure": "a measured one from the Crystallography Open Database", "before_relaxation": {"space_group": "P3_121", "cell": {"a": 4.993, "c": 11.366}, "sites": [["Ga", "3a", 0.4504, 0, "1/3"], ["As", "3b", 0.4499, 0, "5/6"], ["O", "6c", 0.091, 0.6915, 0.2859], ["O", "6c", 0.0955, 0.6965, 0.7912]]}}, "measured": ["Measured at 293 K: a = 4.993 Å and c = 11.366 Å (Revue de Chimie Minerale 20, 338, 1983; COD 1518033). The relaxed volume is 8.2% larger. In the measured cell, the relaxed fractional coordinates put every atom within 0.08 Å of its measured place."], "notes_on_the_results": {"notes": ["Relaxed GaAsO₄: space group P3_121, 18 atoms in the primitive cell, 14.75 Å³ per atom, 3.92 g/cm³", "Neighbours: Ga has 4 O (2 at 1.88 and 2 at 1.89 Å) [GaO₄ tetrahedron, angles 104 to 113°]. As has 4 O at 1.74 Å [AsO₄ tetrahedron, angles 106 to 114°]. O1 has 1 As at 1.74 Å and 1 Ga at 1.88 Å (As–O–Ga 128°). O2 has 1 As at 1.74 Å and 1 Ga at 1.89 Å (As–O–Ga 127°).", "Formation energy: −1.496 eV per atom, from α-Ga (space group Cmce), grey As (space group R-3m) and O₂ molecules.", "Magnetism: no moments survive from a start with parallel spins.", "Band gap (vdW-DF2): 2.63 eV, indirect, from K to Γ. The least direct gap is 2.69 eV, at Γ."]}, "run_times": {"this_calculation": ["VASP, vdW-DF2 single point, 2 runs (18 atoms): 42 s (36 k-points, spin-polarised, light settings) and 50 s (72 k-points) on 32 vCPUs (Intel Xeon).", "The learned potential PET-OMat, finite-difference Hessian to precondition DFT's relaxation (18 atoms): 11 s on 4 vCPUs (Intel Xeon).", "VASP, vdW-DF2 relaxation (18 atoms, 36 k-points, 3 steps): 87 s on 32 vCPUs (Intel Xeon).", "VASP, vdW-DF2 single point with band energies, 2 runs (18 atoms, 50 k-points): 63 s (bands at 22 k-points) and 95 s (bands at 74 k-points) on 32 vCPUs.", "Together these used 3.0 vCPU-hours."]}}